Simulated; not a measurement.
{"formula": "Rb2SrInSb2", "space_group": "Ibam", "property": "plasma frequency and Fermi velocity", "method": {"name": "r²SCAN+rVV10", "program": "The DFT code and BoltzTraP2 26.3.1", "known_error": "In our tests on 28 metals, its plasma frequencies missed the measured ones by 13% in the median and were mostly too high, most of all in the magnets Fe and FeSn, at 1.7 and 2.6 times the measured."}, "notes": ["BoltzTraP2 interpolated the bands from 202 irreducible k-points. The sums over the Fermi surface are at 300 K, without spin–orbit coupling. The plasma frequency is Drude's, unscreened. All electrons are taken to have one mean free path λ, which isn't calculated. Correlations that make electrons heavier are left out."], "structure": {"cell": {"a": 7.384, "b": 17.042, "c": 7.652}, "sites": [["Rb", "8j", 0.2329, 0.3211, 0], ["Sr", "4a", 0, 0, 0.25], ["In", "4b", 0.5, 0, 0.25], ["Sb", "8j", 0.2323, 0.6034, 0]], "relaxed_in": "r²SCAN+rVV10", "starting_structure": "a calculated one from the Alexandria database"}, "values": {"plasma_frequency_eV": 1.89, "rms_fermi_velocity_1e5_m_per_s": 4.45, "resistivity_times_mean_free_path_1e-16_ohm_m2": 62.9, "lowest_plasma_frequency_eV": 0.74, "highest_plasma_frequency_eV": 2.73, "resistivity_times_mean_free_path_along_best_axis_1e-16_ohm_m2": 31.5, "resistivity_times_mean_free_path_along_worst_axis_1e-16_ohm_m2": 407}, "ground_state": {"method": "r²SCAN+rVV10", "program": "dft", "energy_above_hull_meV_per_atom": 90, "magnetic_order": "none"}, "notes_on_the_results": {"notes": ["The plasma frequency is 2.73 eV along c, 1.63 along a and 0.74 along b, with a root mean square of 1.89. On their own k-mesh, these sums have 0.28 states per eV and atom at the Fermi level.", "The resistivity times λ is 31.5 × 10⁻¹⁶ Ω m² along c, 74.4 along a and 407 along b, with a harmonic mean of 62.9."]}, "run_times": {"this_property": ["r²SCAN+rVV10 single point with band energies, 5 runs (12 atoms, 120 k-points): from 18 s (bands at 32 k-points) to 1.9 min (bands at 320 k-points) on 16 vCPUs (Intel Xeon), summing to 3.9 min.", "BoltzTraP2, band interpolation and Boltzmann transport, 3 runs (12 atoms, 2 bands): from 1 s (202 irreducible k-points) to 2 s (93 irreducible k-points) on 4 vCPUs (AMD EPYC), summing to 5 s.", "Together these used 62 vCPU-minutes."]}}